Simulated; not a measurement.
{"formula": "Sr2Zn6Sn3", "space_group": "P-62m", "property": "orbital make-up of the electronic states", "method": {"name": "r²SCAN, with Löwdin's projections of the states", "program": "our DFT code", "known_error": "In our tests on 61 crystals, our DFT code and VASP agreed within 0.05 eV on a centre and 1 point on a share nine times in ten, but another choice of orbitals often changes a share by 10 to 60% of itself, and typically moves a centre by 0.1 eV, or by 0.3 for an early metal's d and 0.7 for a metal's p."}, "notes": ["Our DFT code projects the states on free atoms' orbitals, made orthogonal by Löwdin's method, and our own script averages over energy, so counts and shares are approximate.", "A shell's centre is the mean energy of the middle 80% of its filled states, over all its element's atoms, and its marks are the means around their 10% and 90% points. Its count includes its share of the bonds, so a formally empty shell has one too.", "In our tests against measurement (in arXiv:1505.05245 and arXiv:2007.11150), r²SCAN put the d states of Zn and Cd 1.6 to 3.2 eV too high.", "Energies are from the Fermi level, and states are counted down to −17 eV. A shell may have gaps between its marks, so its centre is a mean and needn't be a level. Weight in a distant band can pull a mark far out, and the centre too.", "Densities of states are of both spins, and are converged to about 5%, except beside narrow peaks and in dips. Those at the Fermi level are averaged over about 0.1 eV, so beside a steep edge they take in its tail.", "The rest of the states lies in shells that aren't named, such as most elements' outer s, or in no orbital, as between the atoms. Most metals' empty p shells aren't projected on, so their neighbours' counts and shares take in part of that weight.", "The empty d shell of Sr is projected on for the shares, and not for the counts.", "The d shell of Sr is wide enough to take in part of the neighbours' states, so its weight at the Fermi level can be too high.", "These states are calculated without spin–orbit coupling, which would split Sn 5p."], "values": {"filled_shells": {"Zn 3d": {"electrons_per_atom": 10.0, "centre_eV": -7.6, "lower_mark_eV": -7.9, "upper_mark_eV": -7.2}, "Sn 5s": {"electrons_per_atom": 1.7, "centre_eV": -7.81, "lower_mark_eV": -9.5, "upper_mark_eV": -3.5}, "Sn 5p": {"electrons_per_atom": 4.1, "centre_eV": -2.64, "lower_mark_eV": -5.7, "upper_mark_eV": -0.8}}, "states_at_the_fermi_level_per_eV_per_atom": 0.2, "mean_states_per_eV_per_atom_in_ranges_from_the_fermi_level": {"−1.5 to 0 eV": 0.36, "−0.3 to 0 eV": 0.18, "0 to 0.3 eV": 0.21, "0 to 1.5 eV": 0.25}, "shares_at_the_fermi_level_percent": {"Sr 4d": 38, "Sn 5p": 21, "Zn 3d": 1, "Sn 5s": 1, "the rest": 39}, "states_at_the_fermi_level_per_eV_per_atom_of_its_element": {"Sr 4d": 0.41, "Zn 3d": 0.004, "Sn 5s": 0.007, "Sn 5p": 0.15}}, "structure": {"cell": {"a": 8.069, "c": 4.485}, "sites": [["Sr", "2c", "1/3", "2/3", 0], ["Zn", "3f", 0.1779, 0, 0], ["Zn", "3g", 0.7016, 0, 0.5], ["Sn", "3g", 0.3614, 0, 0.5]], "relaxed_in": "r²SCAN", "starting_structure": "a calculated one from the Alexandria database"}, "ground_state": {"method": "r²SCAN", "program": "our DFT code", "energy_above_hull_meV_per_atom": 59, "magnetic_order": "none"}, "notes_on_the_results": {"notes": ["Within 1.5 eV of the Fermi level the density of states, per eV and atom and averaged over about 0.1 eV, is highest (0.51) at −1.35 eV. Within 1.5 eV of the Fermi level it is lowest (0.18) at −0.15 eV."]}, "run_times": {"this_property": ["Our DFT code, r²SCAN single point with density of states, 2 runs (11 atoms, 200 k-points, 1,500-point k-mesh for the density of states): 30 to 80 s each on 16 vCPUs (Intel Xeon).", "Of these, the runs added for the analysis of the shells (methods run: r²SCAN) used 21 vCPU-minutes.", "Of these, the runs added for the analysis of the Fermi level (methods run: r²SCAN) used 8.0 vCPU-minutes.", "A calculation may also rest on runs that weren't added for it."]}}